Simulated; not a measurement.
{"formula": "LaBr2Cl", "space_group": "P2_1/m", "property": "Bader charges", "method": {"name": "r²SCAN+rVV10, with Bader's analysis of the density", "program": "our DFT code", "known_error": "In our tests on over 100 crystals, our DFT code's and VASP's mean charges of an element differed by 0.01 e in the median, and by about 0.3 e at most, in perchlorates, where our DFT code's match a calculation with all the electrons."}, "notes": ["A Bader charge is not an oxidation state: in a salt it's usually smaller, and in an alloy it also counts how the atoms share the space.", "Our own script averages the atoms' charges, and gives any maximum of the density on a bond between two like atoms of a non-metal or metalloid to those atoms.", "The remaining notes are on the crystal's structure and ground state.", "The gap of a halide in r²SCAN+rVV10 is typically 25 to 35% too narrow, by our tests."], "structure": {"cell": {"a": 7.571, "b": 4.458, "c": 7.746, "beta": 116.61}, "sites": [["La", "2e", 0.1643, 0.25, 0.3326], ["Br", "2e", 0.1259, 0.25, 0.9106], ["Br", "2e", 0.5724, 0.25, 0.7071], ["Cl", "2e", 0.8167, 0.25, 0.4116]], "relaxed_in": "r²SCAN+rVV10", "starting_structure": "a calculated one from the Open Quantum Materials Database"}, "values": {"mean_charges_e": {"La": 2.06, "Br": -0.67, "Cl": -0.72}, "mean_basin_volumes_Å3": {"La": 20.3, "Br": 33.4, "Cl": 26.6}}, "ground_state": {"method": "r²SCAN+rVV10", "program": "our DFT code", "energy_above_hull_meV_per_atom": 0, "magnetic_order": "none"}, "notes_on_the_results": {"notes": ["The basins leave out 3% of the cell, where the density is under 0.001 electrons per bohr³."]}, "run_times": {"this_property": ["Our DFT code, r²SCAN+rVV10 single point with Bader charges (8 atoms, 180 k-points): 29 s on 4 vCPUs (Intel Xeon)."]}}